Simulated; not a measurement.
{"formula": "AuSc3O6", "space_group": "P-1", "property": "effective masses", "method": {"name": "r²SCAN without spin–orbit coupling or phonons, as the bare bands' conductivity masses, averaged over each edge's carriers at 300 K", "program": "The DFT code and BoltzTraP2 26.3.1", "known_error": "We have no test on the edges of a gap that may lie between d levels, whose masses depend strongly on the functional."}, "notes": ["A carrier's mass is the harmonic mean over directions.", "The distance to the next band is the least at one k-point, among the states within 0.1 eV of the edge.", "Spin–orbit coupling on its heavy atoms can change the masses markedly.", "Coordinates of k are in the reciprocal axes of the conventional cell.", "The remaining notes are on the crystal's structure and ground state.", "In our tests on compounds of Rh, Ir, Pd, Pt or Au with oxygen or a halogen, the gap in r²SCAN was typically 30 to 50% narrower than HSE06's, which may itself be too wide."], "values": {"electron_mass_mₑ": 2.0, "electron_masses_by_direction_mₑ": {"at 2° from the normal to the ac plane": 1.2, "at 18° from c": 2.0, "at 18° from the normal to the bc plane": 5.8}, "electron_density_of_states_mass_mₑ": 2.2, "effective_density_of_conduction_states_at_300_K_per_cm3": 8.5e+19, "conduction_bottom_at": "zone-boundary point k = (0, 0.5, 0)", "distance_to_the_next_conduction_band_eV": 2.06, "hole_mass_mₑ": 2.2, "hole_masses_by_direction_mₑ": {"at 23° from the normal to the ac plane": 1.3, "at 16° from [011]": 2.5, "at 7° from the normal to the bc plane": 6.0}, "hole_density_of_states_mass_mₑ": 2.4, "effective_density_of_valence_states_at_300_K_per_cm3": 9.2e+19, "valence_top_at": "zone-boundary point k = (0.5, 0.5, 0.5)", "distance_to_the_next_valence_band_eV": 0.41}, "structure": {"cell": {"a": 3.272, "b": 5.285, "c": 6.785, "alpha": 88.46, "beta": 77.81, "gamma": 89}, "sites": [["Au", "1a", 0, 0, 0], ["Sc", "1b", 0, 0, 0.5], ["Sc", "2i", 0.386, 0.5292, 0.758], ["O", "2i", 0.1228, 0.1981, 0.2253], ["O", "2i", 0.1732, 0.6672, 0.1032], ["O", "2i", 0.4717, 0.2552, 0.5413]], "relaxed_in": "r²SCAN", "starting_structure": "a calculated one, made by putting other elements into a structure from the Materials Project or the Crystallography Open Database and relaxing it with the learned potential PET-OMat"}, "ground_state": {"method": "r²SCAN", "program": "dft", "energy_above_hull_meV_per_atom": 20, "magnetic_order": "none"}, "run_times": {"this_property": ["r²SCAN single point with band energies, 5 runs (10 atoms, 84 k-points): from 8 s (bands at 221 k-points) to 10 s (bands at 320 k-points) on 16 vCPUs (AMD EPYC), summing to 45 s.", "BoltzTraP2, band interpolation and Boltzmann transport (10 atoms, 2 bands, 748 irreducible k-points): 14 s on 4 vCPUs (Intel Xeon).", "Together these used 13 vCPU-minutes."]}}